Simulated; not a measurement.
{"formula": "BaGd2CuO5", "space_group": "Pnma", "property": "relaxed structure and ground state", "method": {"name": "revPBE+D3", "program": "dft", "in_general": "The crystal is relaxed with density functional theory in a plane-wave PAW code, using revPBE+D3, with spin. That is revPBE, a GGA functional, with the D3(BJ) correction for dispersion forces. DFT starts from a learned potential's guess (PET-MAD or PET-OMat) where that lies near the starting structure, and from the starting structure too where the guess goes far. A few collinear magnetic orders are tried wherever a moment survives, and the relaxation keeps the starting symmetry unless such an order lowers it. All this is at 0 K, for perfectly ordered crystals, without zero-point energy, spin–orbit coupling or a Hubbard U."}, "structure": {"cell": {"a": 12.271, "b": 5.72, "c": 7.224}, "sites": [["Ba", "4c", 0.0939, 0.25, 0.07], ["Gd", "4c", 0.2119, 0.25, 0.6142], ["Gd", "4c", 0.4259, 0.25, 0.8958], ["Cu", "4c", 0.3389, 0.25, 0.2828], ["O", "4c", 0.4017, 0.25, 0.5782], ["O", "8d", 0.0662, 0.5088, 0.6683], ["O", "8d", 0.2269, 0.006, 0.3527]], "relaxed_in": "revPBE+D3", "starting_structure": "a calculated one from the Materials Project", "before_relaxation": {"space_group": "Pnma", "cell": {"a": 12.377, "b": 5.767, "c": 7.337}, "sites": [["Ba", "4c", 0.0938, 0.25, 0.0722], ["Gd", "4c", 0.2124, 0.25, 0.6149], ["Gd", "4c", 0.4259, 0.25, 0.8962], ["Cu", "4c", 0.339, 0.25, 0.2835], ["O", "4c", 0.4001, 0.25, 0.5825], ["O", "8d", 0.0673, 0.5079, 0.6662], ["O", "8d", 0.2276, 0.0059, 0.3545]]}}, "values": {"volume_Å3_per_atom": 14.08, "density_g_per_cm3": 7.8, "formation_energy_eV_per_atom": -2.636, "band_gap_eV": 0.83, "least_direct_gap_eV": 0.97, "magnetic_order": "antiferromagnetic", "net_spin_moment_μB_per_formula_unit": 0.0, "largest_atomic_spin_moment_μB": 6.8}, "notes_on_the_results": {"notes": ["Relaxed BaGd₂CuO₅: space group Pnma, 36 atoms in the primitive cell, 14.08 Å³ per atom, 7.80 g/cm³", "Neighbours: Ba has 11 O at 2.59 to 3.28 Å. Gd1 has 7 O at 2.34 to 2.38 Å. Gd2 has 7 O at 2.31 to 2.41 Å and 1 Cu at 2.99 Å. Cu has 5 O (2 at 1.99, 2 at 2.02 and 1 at 2.27 Å) and 2 Gd at 2.86 and 2.99 Å [CuO₅ square pyramid]. O1 has 1 Cu at 2.27 Å, 2 Gd at 2.31 and 2.34 Å and 3 Ba (1 at 2.59 and 2 at 2.86 Å). O2 and O3 have 1 Cu at 1.99 to 2.02 Å, 3 Gd at 2.32 to 2.41 Å and 2 Ba at 2.96 to 3.28 Å. The shortest Ba–Cu distance is 3.30 Å, Gd–Gd 3.32 Å, Ba–Gd 3.60 Å and Ba–Ba 3.81 Å.", "Formation energy: −2.636 eV per atom, from bcc Ba (space group Im-3m), hcp Gd (space group P6_3/mmc, antiferromagnetic in revPBE+D3, unlike the real metal), fcc Cu (space group Fm-3m) and O₂ molecules.", "Magnetism: antiferromagnetic, with no net moment. Cu spins are parallel out to 5.72 Å, and opposed in all of the Cu–Cu pairs at 5.80 Å and in all at 6.15 Å. Gd spins are opposed in all of the Gd1–Gd2 pairs at 3.32 Å and in none at 3.51 Å. The moments within atomic spheres, whose radii are about 0.4 of each atom's shortest bond and so grow with it, are Gd1 ±6.80, Gd2 ±6.78, Cu ±0.54, O2 ±0.09, O3 ±0.09 μB.", "This is the lowest state found from 68 collinear starts. On the structure relaxed from parallel spins, rougher runs with fewer k-points give the states these energies in meV per Gd or Cu atom, by the share of pairs that are opposed: this order (none of Cu–Cu at 5.10 Å, all at 5.80 Å, none at 7.22 Å and all of Gd1–Gd2 at 3.32 Å), −18.1; none of Cu–Cu at 5.10 Å, all at 5.80 Å, none at 7.22 Å and half of Gd1–Gd2 at 3.32 Å, −17.1; half of Cu–Cu at 5.10 Å, half at 5.80 Å, all at 7.22 Å and all of Gd1–Gd2 at 3.32 Å, −16.8; all of Cu–Cu at 5.10 Å, none at 5.80 Å, none at 7.22 Å and none of Gd1–Gd2 at 3.32 Å, −14.8; Cu opposed to Gd, −13.4; parallel, 0. With the full k-points, and relaxed only where that promised a gain, this state lies 18.3 meV per Gd or Cu atom below parallel spins. Relaxing this order promised next to no gain, so its structure is the one to which the parallel start relaxed. The list leaves out further states, from −16.5 up.", "Band gap (revPBE+D3): 0.83 eV, indirect, from the zone-boundary point k = (0.5, 0, 0) to the zone-boundary point k = (0.5, 0.5, 0.5). The least direct gap is 0.97 eV, at the zone-boundary point k = (0.5, 0, 0). Here k is in the reciprocal axes of the conventional cell."]}, "run_times": {"this_calculation": ["The learned potential PET-OMat, first guess at the structure, which DFT may not use (36 atoms): 17 s on 4 vCPUs (AMD EPYC).", "revPBE+D3 single point, 19 runs (36 atoms, spin-polarised): from 29 s (24 k-points, light settings) to 2.6 min (16 k-points) on 4 vCPUs, summing to 19 min.", "revPBE+D3 single point, 57 runs (spin-polarised): from 11 s (36 atoms, 24 k-points, light settings) to 4.2 min (72 atoms, 48 k-points) on 16 vCPUs, summing to 33 min.", "revPBE+D3 relaxation, 2 runs (36 atoms, spin-polarised): 70 s (40 k-points, 6 steps) and 1.9 min (96 k-points, 5 steps) on 16 vCPUs.", "revPBE+D3 single point with band energies, 3 runs (36 atoms, 96 k-points, spin-polarised): from 63 s (bands at 43 k-points) to 2.1 min (bands at 7 k-points) on 16 vCPUs, summing to 5.2 min.", "s-dftd3, D3 dispersion energies at several volumes (36 atoms): 2 s on 4 vCPUs (AMD EPYC).", "Together these used 12 vCPU-hours."]}}